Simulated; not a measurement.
{"formula": "Na2LiCrH6", "space_group": "Fm-3m", "property": "relaxed structure and formation energy", "method": {"name": "r²SCAN", "program": "dft", "known_error": "On compounds other than oxides and halides in our tests, it missed measured formation enthalpies by 0.06 eV per atom and volumes by 1.6% on average. Its competing phases and elements may have used any of our builds. Put on one zero, their energies agreed within 0.13 meV per atom in nine of ten, but about one magnetic run in fifty ended in another state."}, "notes": ["A learned potential took the relaxation's first steps, and DFT finished it. No distortion of lower symmetry was looked for, except any that an order of spins or orbitals brings, so the crystal may be unstable against one.", "The hull is built from a list of measured and predicted phases of these elements, in the same method. Most of those were relaxed by a learned potential and then loosely by DFT, which in a few left the potential's cell as it was.", "In our tests the cohesive energies of 22 transition metals missed by 0.4 eV per atom on average, and a compound carries its elements' errors in proportion.", "The formation energy leaves out zero-point energy, which matters with so much hydrogen.", "The formation energy is relative to bcc Na, bcc Li, antiferromagnetic bcc Cr and H₂ molecules.", "Our list of phases has no other structure of this formula, so none was compared.", "Its gap is called direct or indirect in the zone of the magnetic cell, which is 4 times as large as the crystal's primitive cell and folds its bands.", "r²SCAN can choose the wrong magnetic order, or give one to a crystal that really has none."], "caution": "Some of these results are doubtful; see the notes after them.", "values": {"formation_energy_eV_per_atom": -0.302, "energy_above_hull_meV_per_atom": 0, "cohesive_energy_eV_per_atom": 2.43, "band_gap_eV": 3.47, "gap_is_direct": true, "least_direct_gap_eV": 3.47, "density_g_per_cm3": 1.89, "volume_Å3_per_atom": 9.77, "magnetic_order": "antiferromagnetic", "kind_of_order_is_decided_in_this_method": true, "net_moment_μB_per_formula_unit": 0.0, "dimensions_of_bonding": 3, "is_polar": false, "nearest_neighbours_Å": {"Cr–H": 1.72, "Li–H": 1.94, "Na–H": 2.59}, "neighbours": {"Na": "12 H at 2.59 Å [NaH₁₂ cuboctahedron]", "Li": "6 H at 1.94 Å [LiH₆ octahedron]", "Cr": "6 H at 1.72 Å [CrH₆ octahedron]", "H": "1 Cr at 1.72 Å, 1 Li at 1.94 Å and 4 Na at 2.59 Å"}, "shortest_distances_of_other_pairs_Å": {"Na–Li": 3.17, "Na–Cr": 3.17, "Na–Na": 3.66, "Li–Cr": 3.66}, "lowest_mixture_of_other_formulas": [{"formula": "Na3CrH6", "space_group": "Pnma", "share_of_atoms": 0.667, "formation_energy_eV_per_atom": -0.263, "structure_is_by_analogy": true}, {"formula": "Li3CrH6", "space_group": "R-3", "share_of_atoms": 0.333, "formation_energy_eV_per_atom": -0.331, "structure_is_from": "our own calculations"}], "energy_above_that_mixture_meV_per_atom": -16}, "structure": {"cell": {"a": 7.31}, "sites": [["Na", "8c", 0.25, 0.25, 0.25], ["Li", "4a", 0, 0, 0], ["Cr", "4b", 0.5, 0.5, 0.5], ["H", "24e", 0.265, 0, 0]], "relaxed_in": "r²SCAN", "before_relaxation": {"source": "a calculated one from the Alexandria database", "space_group": "Fm-3m", "cell": {"a": 7.296}, "sites": [["Na", "8c", 0.25, 0.25, 0.25], ["Li", "4a", 0, 0, 0], ["Cr", "4b", 0.5, 0.5, 0.5], ["H", "24e", 0.2642, 0, 0]]}}, "notes_on_the_results": {"notes": ["Through its 12 H, Na shares faces with 6 Na, 4 Li and 4 Cr, and corners with 12 Na. Through its 6 H, Li shares faces with 8 Na, and corners with 6 Cr. Through its 6 H, Cr shares faces with 8 Na, and corners with 6 Li.", "The relaxed crystal is itself among the listed phases, one from Alexandria.", "Without a U, the gap in r²SCAN of a compound with moments on an open d shell can be several times too narrow."]}, "run_times": {"relaxation_and_ground_state": ["The learned potential PET-OMat, first guess at the structure, which DFT may not use (10 atoms): 12 s on 4 vCPUs (AMD EPYC).", "r²SCAN single point, 9 runs: from 3 s (10 atoms, 5×5×5 k-mesh, light settings) to 8 s (40 atoms, 32 k-points, spin-polarised, light settings) on 4 vCPUs (AMD EPYC), summing to 45 s.", "r²SCAN single point, 2 runs (spin-polarised): 6 s (20 atoms, 256 k-points) and 9 s (40 atoms, 128 k-points) on 16 vCPUs (AMD EPYC).", "r²SCAN relaxation (10 atoms, 5×5×5 k-mesh, spin-polarised, 6 steps): 9 s on 4 vCPUs (AMD EPYC).", "r²SCAN single point with band energies, 3 runs (40 atoms, 128 k-points, spin-polarised): from 14 s (bands at 40 k-points) to 15 s (bands at 14 k-points) on 16 vCPUs (AMD EPYC), summing to 43 s.", "Together these used 20 vCPU-minutes."]}}